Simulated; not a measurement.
{"formula": "MnSnS3", "space_group": "Pnma", "property": "lattice thermal conductivity", "of": {"temperature_K": 300}, "method": {"name": "the phonons' Boltzmann equation with three-phonon, four-phonon and isotope scattering but none by electrons or spins, and wave-like tunnelling between branches, on forces from r²SCAN+rVV10", "program": "The DFT code, phono3py 4.13 and FourPhonon 1.3, with our own scripts for the force constants", "known_error": "In our test on six metals, against the lattice's part in published calculations that have the electrons' scattering, three came within 15% and three were about 2 to 4 times too high, and four carbides and nitrides that we checked for their high values were 4 to 9 times too high."}, "notes": ["The crystal is taken as perfectly ordered, and any mixing of its elements on one kind of site, as in a solid solution, would usually lower the conductivity, and greatly if their masses differ widely.", "The conductivity is a mean over directions, for the perfect lattice as it is at 0 K, whether or not that survives to this temperature.", "The force constants were fitted to the forces in 70 randomly displaced supercells, without the long-range forces of Born charges, which need a gap.", "Across weak bonds the value is the least sure: in three layered crystals, other random supercells moved it by 11 to 24%, and the ratio of the best direction to the worst by up to 37%.", "The forces are those of the ferromagnetic state that was calculated, at 0 K. Heat that the spins carry is left out, and so is their scattering of phonons. That scattering would lower the lattice's part, above all where the spins are disordered.", "The strongest bonds set the cubic forces' share, which says little of a loosely held atom.", "The carriers' medians are weighted by the heat that each mode carries, and that of the free path needn't be the product of the other two. These medians follow whichever modes still carry the heat, so more scattering can raise them.", "The carriers' speed along a direction is only its part that way, and the figures that name no direction are of the mean.", "Branches are counted from the lowest at each wavevector.", "The phonons' mesh has 315 wavevectors, and a listed mode's share of the heat is that of all its equivalent wavevectors together. The modes nearest Γ also stand for the longer waves that the mesh misses, so their shares, and those of the lowest frequencies, depend on the mesh.", "Tunnelling between branches is in the conductivity, and is left out of the shares of the heat and of the medians.", "An element's sites are numbered in the order in which the structure lists them.", "The heat capacity and the diffusivity too are the vibrations' alone.", "The supercells' electrons are smeared by 0.2 eV, which weakens any anomaly that comes from the Fermi surface.", "Wavevectors q are in the reciprocal axes of the conventional cell.", "The values leave out spin–orbit coupling.", "The remaining notes are on the crystal's structure and ground state.", "Without a U, r²SCAN+rVV10 can turn an insulating sulfide or selenide with moments into a metal, as r²SCAN did GaV₄S₈ in our tests, though most such metals had no gap in HSE06 either.", "r²SCAN+rVV10 can give a metal moments that are too large, or that the real one lacks, and can choose the wrong order."], "structure": {"cell": {"a": 8.648, "b": 3.564, "c": 13.055}, "sites": [["Mn", "4c", 0.1574, 0.25, 0.0491], ["Sn", "4c", 0.0209, 0.25, 0.666], ["S", "4c", 0.0077, 0.25, 0.8978], ["S", "4c", 0.184, 0.25, 0.4891], ["S", "4c", 0.274, 0.25, 0.2107]], "relaxed_in": "r²SCAN+rVV10", "starting_structure": "a calculated one from the Open Quantum Materials Database"}, "values": {"conductivity_W_per_m_K": 1.8, "conductivity_by_axis_W_per_m_K": {"a": 0.88, "b": 4.1, "c": 0.58}, "isotopically_pure_conductivity_W_per_m_K": 1.9, "conductivity_in_100_nm_grains_W_per_m_K": 1.6, "conductivity_by_axis_within_one_100_nm_grain_W_per_m_K": {"a": 0.67, "b": 3.6, "c": 0.4}, "frequency_below_which_heat_is_carried_in_100_nm_grains_cm-1": {"50%": 86, "90%": 194}, "percent_of_heat_by_the_lowest_three_branches_in_100_nm_grains": 19, "lattice_thermal_diffusivity_mm2_per_s": 0.98, "isochoric_heat_capacity_MJ_per_m3_K": 1.89, "heat_carriers": {"median_free_path_nm": 6.8, "median_speed_km_per_s": 1.8, "median_lifetime_ps": 3.9, "percent_of_heat_capacity_that_carries_half_the_heat": 3.3}, "heat_carriers_along_the_best_direction": {"median_speed_km_per_s": 1.8, "median_lifetime_ps": 3.2, "percent_of_heat_capacity_that_carries_half_the_heat": 4.1}, "heat_carriers_along_the_worst_direction": {"median_speed_km_per_s": 1.6, "median_lifetime_ps": 17, "percent_of_heat_capacity_that_carries_half_the_heat": 0.09}, "frequency_below_which_heat_is_carried_cm-1": {"50%": 69, "90%": 180}, "percent_of_heat_by_frequency_cm-1": {"0 to 25": 20, "25 to 50": 19, "50 to 75": 15, "75 to 100": 10, "100 to 125": 9, "125 to 150": 11, "150 to 175": 7, "175 to 200": 2, "200 to 225": 1, "225 to 250": 2, "over 250": 5}, "percent_of_heat_by_branch": {"1": 10, "2": 11, "3": 6, "4": 5, "5": 6, "6": 3, "7 to 60": 58}, "modes_that_carry_the_most_heat": [{"branch": 4, "at": "q = (1/7, 1/15, 0)", "equivalent_wavevectors": 4, "frequency_cm-1": 37, "speed_km_per_s": 4.2, "lifetime_ps": 16, "percent_of_heat": 3.1}, {"branch": 1, "at": "q = (0, 0, 1/3)", "equivalent_wavevectors": 2, "frequency_cm-1": 16, "speed_km_per_s": 1.8, "lifetime_ps": 92, "percent_of_heat": 2.8}, {"branch": 2, "at": "q = (1/7, 0, 0)", "equivalent_wavevectors": 2, "frequency_cm-1": 16, "speed_km_per_s": 2.8, "lifetime_ps": 53, "percent_of_heat": 2.2}, {"branch": 2, "at": "q = (0, 1/15, 0)", "equivalent_wavevectors": 2, "frequency_cm-1": 18, "speed_km_per_s": 2.9, "lifetime_ps": 40, "percent_of_heat": 2.2}, {"branch": 5, "at": "q = (0, 1/15, 1/3)", "equivalent_wavevectors": 4, "frequency_cm-1": 38, "speed_km_per_s": 3.5, "lifetime_ps": 12, "percent_of_heat": 2.2}, {"branch": 3, "at": "q = (1/7, 0, 0)", "equivalent_wavevectors": 2, "frequency_cm-1": 17, "speed_km_per_s": 2.9, "lifetime_ps": 45, "percent_of_heat": 2.1}, {"branch": 2, "at": "q = (1/7, 1/15, 0)", "equivalent_wavevectors": 4, "frequency_cm-1": 18, "speed_km_per_s": 2.3, "lifetime_ps": 29, "percent_of_heat": 1.7}, {"branch": 3, "at": "q = (0, 1/15, 0)", "equivalent_wavevectors": 2, "frequency_cm-1": 30, "speed_km_per_s": 4.6, "lifetime_ps": 12, "percent_of_heat": 1.6}], "heat_capacity_weighted_anharmonic_linewidth_percent_of_frequency": 3.0, "cubic_forces_at_classical_thermal_displacements_percent_of_harmonic": 20, "four_phonon_percent_of_heat_carrying_phonons_scattering": 15, "tunnelling_percent_of_conductivity": 10}, "ground_state": {"method": "r²SCAN+rVV10", "program": "dft", "energy_above_hull_meV_per_atom": 93, "magnetic_order": "ferromagnetic"}, "notes_on_the_results": {"notes": ["In r²SCAN+rVV10 the crystal has no gap, or one of under 0.1 eV. Heat that electrons carry, which is most of a good metal's, is left out, and so is their scattering of phonons. In our test, InAs, InSb and black phosphorus, whose calculated gaps are under 0.1 eV, came within 13% of their measured conductivities. Cu, TiC and θ-TaN came within 15% of the lattice's part in published calculations that have that scattering, but W was 4 times as high. Al was about 2 to 3.5 times as high as published even without it. TiN, HfN, TaC and NbC, which were checked for their high values, were 4 to 9 times as high as published lattice parts.", "The conductivity would be 21% higher without four-phonon scattering, and 2% lower in the relaxation-time approximation.", "Our own correction for the longest sound waves, which phono3py's mesh samples poorly, gives 9% of the conductivity.", "The grains' walls are taken to scatter every phonon. The conductivity in grains includes 0.18 W/(m K) of tunnelling, which was calculated again with the walls' scattering added to the modes' widths. The values by axis within one grain include tunnelling.", "Tunnelling isn't calculated again for the mean values without four-phonon scattering and with one isotope of each element, but is held at 0.18 W/(m K).", "By the fitted force constants, the lowest optical mode at Γ is 36 cm⁻¹, moving the atoms mostly along b, with 49% of its kinetic energy on Sn, 32% on S (11% on S2 and 11% on S3) and 19% on Mn; and the lowest mode of the waves that double the cell, at q = (0, 0, 1/2), is 23 cm⁻¹, moving the atoms mostly along b, with 47% of its kinetic energy on Sn, 34% on S (12% on S3 and 11% on S2) and 20% on Mn. Under 40 cm⁻¹ the fit can be off by tens of cm⁻¹, and can hide a weak instability. A mode can be low because its atoms are heavy, so these shares needn't show which atom is held most loosely.", "A separate calculation of its harmonic spectrum, by frozen waves, found no imaginary mode at its own wavevectors."]}, "run_times": {"this_property": ["Drawing of randomly displaced supercells: 2 s on 4 vCPUs (AMD EPYC).", "r²SCAN+rVV10 single point, 74 runs (spin-polarised): from 37 s (60 atoms, 14 k-points) to 3.5 min (100 atoms, 24 k-points) on 16 vCPUs, summing to 1.7 h.", "phono3py and FourPhonon, phonon Boltzmann transport with three-phonon scattering and randomly sampled four-phonon processes, after a fit of force constants to given forces (20 atoms, 315 three-phonon q-points): 3.1 min on 16 vCPUs (AMD EPYC).", "Together these used 28 vCPU-hours."]}}